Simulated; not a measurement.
{"material": "amorphous As₃₇Sb₈Se₅₅", "family": "chalcogenide glasses", "design": {"Ge": 0, "As": 37, "Sb": 8, "Si": 0, "Ga": 0, "chalcogens": {"Se": 100}}, "nominal_atomic_percent": {"As": 37, "Sb": 8, "Se": 55.0}, "method": "A learned potential (a NEP fitted to r²SCAN-D3) cooled 16 melts of about 400 atoms from 1400 K at 0.5 K/ps in LAMMPS. The melts were cooled under 0.1 GPa, which was then released. The densities and neighbours are the potential's, at 300 K, over the 16 that stayed amorphous. The mean coordination counts an atom's neighbours, which lie within 1.18 times the sum of the covalent radii. The neighbours are counted in the same way. The rest are means over small cells, which the potential quenched faster. r²SCAN-D3 in the DFT code relaxed the atoms without spin, in a cell whose volume the potential had set, and HSE06 was run on the result. A gap lies between a cell's highest filled and lowest empty levels at Γ. The gap without tail states leaves about four orbitals per hundred atoms out of each band. The formation energy is from the elements' crystals, with no correction. The quench is many orders of magnitude faster than any real melt's, and the glass has no hydrogen or pores, so a deposited film may be denser or lighter. This composition may crystallise or unmix when it is really melted. In tests r²SCAN-D3 lowered the potential's resting cells by 20 to 75 meV/atom, so the potential's structures are approximate. No glass with Sb and without Ge was compared with measurements. In such selenides this potential has given Sb four Se at 2.72 Å, where measured Ge–Ga–Sb–Se glasses have three at 2.58 Å, so this network may be its artefact.", "check_against_measurements": {"summary": "This method's density was compared with 44 bulk chalcogenide glasses. It was 5% low on average and 12% low at worst, and a change between any two was off by 4.4% (root mean square). Between like glasses of one series it did no better than keeping the volume of an atom constant. The error follows the composition, for a reason that is unchecked. Ge–As–Se glasses with at most 25% Ge and at least 60% Se were 6 to 10% too light and GeS₂ 12%, while selenides with 33 to 40% Ge were within 2%, glasses with Ga within about 3%, and tellurides 0 to 5% too light. The number density is the same quantity over the known mean mass, so it has the same errors. No deposited film was compared, and nor was any gap, formation energy or coordination number.", "properties": {"density": {"bar": "met", "least_change_taken_as_resolved": "13%"}, "number density": {"bar": "met", "least_change_taken_as_resolved": "13%"}}}, "density_g_per_cm3": {"mean": 4.422, "standard_error": 0.01}, "atoms_per_nm3": {"mean": 32.92, "standard_error": 0.072}, "mean_coordination": {"mean": 2.482, "standard_error": 0.003}, "formation_energy_ev_per_atom": {"mean": -0.045, "standard_error": 0.005}, "r2scan_gap_ev": {"mean": 1.06, "standard_error": 0.048}, "r2scan_gap_without_tail_states_ev": {"mean": 1.563, "standard_error": 0.037}, "hse06_gap_ev": {"mean": 1.477, "standard_error": 0.052}, "hse06_gap_without_tail_states_ev": {"mean": 2.017, "standard_error": 0.043}, "each_glass_density_g_per_cm3": [4.368, 4.432, 4.43, 4.51, 4.445, 4.419, 4.407, 4.462, 4.464, 4.425, 4.386, 4.421, 4.363, 4.388, 4.389, 4.446], "neighbours": {"As": {"As": {"number": 0.656, "distance_angstrom": 2.529}, "Sb": {"number": 0.013, "distance_angstrom": 2.786}, "Se": {"number": 2.344, "distance_angstrom": 2.432}}, "Sb": {"As": {"number": 0.061, "distance_angstrom": 2.786}, "Se": {"number": 3.064, "distance_angstrom": 2.65}}, "Se": {"As": {"number": 1.577, "distance_angstrom": 2.432}, "Sb": {"number": 0.446, "distance_angstrom": 2.65}, "Se": {"number": 0.008, "distance_angstrom": 2.355}}}, "small_cells": {"asked": 6, "relaxed": 6, "with_hse06": 6, "whose_relaxation_ended_early": 0, "with_crystalline_order": 0}, "run_times": ["a learned potential's quench at 0.5 K/ps in LAMMPS, 4 melts to a run, 4 runs (400 atoms): 5,616 to 9,274 s each on 4 vCPUs (AMD EPYC).", "a learned potential's quench of 6 small cells in LAMMPS (80 atoms): 416 s on 4 vCPUs (AMD EPYC).", "r²SCAN-D3 relaxation, 6 runs (80 atoms): 171 to 409 s each on 16 vCPUs (AMD EPYC, Intel Xeon).", "r²SCAN-D3 single point, 6 runs (80 atoms): 10 to 17 s each on 16 vCPUs (AMD EPYC, Intel Xeon).", "HSE06 single point, 6 runs (80 atoms): 27 to 51 s each on 16 vCPUs (AMD EPYC, Intel Xeon)."]}